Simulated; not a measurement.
{"material": "Pm-3m SrHg(111) on P6₃/mmc Zr(0001)", "family": "joints between two conductors", "design": {"substrate": "Zr", "film": "SrHg", "fit": 1}, "method": "One abrupt interface between two stoichiometric slabs in vacuum, at 0 K, with the film strained to the substrate. Indices are on the axes of each space group's standard setting. Each crystal was relaxed beforehand in r²SCAN+rVV10 in VASP. The learned potential PET-MAD ranked its faces and endings, and with D3 chose the arrangement, and but for magnetic metals and some other magnets set the film's thinning and inner displacements and each slab's far face, which DFT holds as they are. r²SCAN+rVV10 in our DFT code (PAW, 480 eV, dipole correction) relaxed up to 6 Å on each side of the interface, and the same atoms of each slab alone, for up to three pairs of endings. The values are those of the pair with the highest work of separation less the cost of its two cuts, which is the potential's less what the bare slabs gain in DFT.", "check_against_measurements": {"summary": "The works were compared with published values for 30 pairs. The 6 pairs of solid elements, whose values rest on estimated surface energies, were 0.27 J/m² off (root mean square), but the 24 of a metal on a carbide, nitride or boride, mostly measured as liquid drops and then raised by 28% (the median by which the solid metals' calculated surface energies exceed their liquids' measured surface tensions), were 1.3 J/m² too high on average, and their differences hardly beat predicting none (1.15 against 1.26 J/m²). The work functions of 41 faces, nearly all of elements, were 0.31 eV off, and 0.11 eV too low on average. Works between other compounds, and the distance, are unchecked. About a fifth of the library was added after this comparison: most of its magnets, ordered alloys and semimetals, every crystal of over 24 atoms, and those with Pr, Nd or a noble gas.", "properties": {"work of separation": {"bar": "missed, with an error in a change of 1.18 J/m², against a bar of 0.45 and 1.44 for predicting no change", "least_change_taken_as_resolved": "1.45 J/m²"}, "contact potential": {"bar": "missed, with an error in a change of 0.41 eV, against a bar of 0.30 and 0.82 for predicting no change", "least_change_taken_as_resolved": "0.45 eV"}}}, "warnings": ["Nothing tests how far the two crystals would react in time, or whether this interface could be grown. Other faces, endings or oxygen contents can give very different values."], "substrate": {"formula": "Zr", "space_group": "P6_3/mmc", "lattice_lengths_A": [3.236, 3.236, 5.14], "face": "(0001)", "cells_in_the_ending": 1, "outer_planes_before_relaxing": "Zr, Zr at 2.6 Å", "bare_work_function_eV": 4.39}, "film": {"formula": "SrHg", "space_group": "Pm-3m", "lattice_lengths_A": [3.949, 3.949, 3.949], "face": "(111)", "cells_in_the_ending": 1, "outer_planes_before_relaxing": "Hg, Sr at 1.1 Å, Hg at 2.3 Å", "on_the_relaxed_bare_face": "each element's outermost atom lies at a depth of 0.0 Å for Hg and 0.7 Å for Sr", "note": "The lattice lengths are the unstrained crystal's, and the bare levels the strained film's.", "bare_work_function_eV": 3.04}, "fit": "1 cell of SrHg(111) on 3 of Zr(0001), with [1-10] along [1-100], in 27.2 Å² and 27 atoms; the film is strained by +0.4% and +0.4% in the plane and +0.0% along its normal", "values": {"work_of_separation_J_per_m2": 1.99, "shortest_distance_across_A": 2.99, "contact_potential_eV": -1.35}, "standard_errors": {}, "definitions": {"work_of_separation_J_per_m2": "The energy to part the interface into two relaxed slabs, with the film still strained.", "shortest_distance_across_A": "The shortest distance between an atom of the substrate and one of the film.", "contact_potential_eV": "The film's work function less the substrate's, on the bare faces that join."}, "search": ["the learned potential PET-MAD, with D3's dispersion, relaxed 32 placings of 2 pairs of endings, and has a work of separation of 2.09 J/m² for this one", "Zr ends, before relaxing and in one cell of its face, in Zr, Zr at 2.6 Å", "SrHg ends, before relaxing and in one cell of its face, in Hg, Sr at 1.1 Å, Hg at 2.3 Å"], "other_endings": ["in the same DFT with SrHg ending in Sr, Hg at 1.1 Å, Sr at 2.3 Å, which ranks 0.39 J/m² behind: contact potential −1.85 eV and work of separation 1.61 J/m², with a bare work function of 2.54 eV for SrHg and Hg–Zr nearest across (its joined cell's furthest atom, of Hg, moved 0.71 Å)"], "bonding": "shortest distance across 2.99 Å (Hg–Zr, the film's atom first); contacts within 1.17 times their covalent radii and 0.7 Å of both atoms' shortest: Hg–Zr 11.0 per nm² at 2.99–3.00 Å", "structure": {"cell_A": [[0.0, 5.605, 0.0], [-4.854, -2.803, 0.0], [0.0, 0.0, 38.4]], "symbols": "Zr Zr Zr Zr Zr Zr Zr Zr Zr Zr Zr Zr Zr Zr Zr Sr Hg Sr Hg Sr Hg Sr Hg Sr Hg Sr Hg", "substrate_atoms": 15, "positions_from_the_learned_potential_A": [[-1.63, 0.93, 6.85], [-3.24, 1.87, 9.28], [-1.62, 0.93, 11.89], [-3.23, 1.87, 14.47], [-1.62, 0.94, 16.97], [-3.25, -1.87, 6.85], [-4.85, -0.94, 9.28], [-3.24, -1.87, 11.89], [-4.85, -0.93, 14.48], [-3.25, 3.72, 16.97], [-0.01, 3.74, 6.85], [-1.62, 4.67, 9.28], [-0.0, 3.74, 11.89], [-1.62, -0.93, 14.5], [-4.85, 0.93, 16.97], [-0.0, 1.86, 31.55], [-3.24, 1.86, 30.39], [-1.62, -0.94, 29.21], [-0.0, 1.87, 28.15], [-3.24, 1.87, 26.97], [-1.62, -0.93, 25.84], [-0.01, 1.87, 24.7], [-3.24, 1.87, 23.63], [-1.62, -0.93, 22.52], [-0.01, 1.87, 21.12], [-3.24, 1.87, 20.19], [-1.62, 4.67, 19.3]], "relaxed_positions_A": [[-1.63, 0.93, 6.85], [-3.24, 1.87, 9.28], [-1.62, 0.93, 11.89], [-3.24, 1.87, 14.47], [-1.62, 0.92, 16.95], [-3.25, -1.87, 6.85], [-4.85, -0.94, 9.28], [-3.24, -1.87, 11.89], [-4.86, -0.93, 14.5], [-3.21, 3.74, 16.95], [-0.01, 3.74, 6.85], [-1.62, 4.67, 9.28], [0.0, 3.74, 11.89], [-1.62, -0.93, 14.46], [-4.87, 0.95, 16.95], [-0.03, 1.84, 31.57], [-3.26, 1.84, 30.42], [-1.64, -0.96, 29.24], [-0.03, 1.85, 28.18], [-3.26, 1.85, 27.0], [-1.65, -0.95, 25.87], [-0.03, 1.85, 24.73], [-3.24, 1.88, 23.68], [-1.63, -0.94, 22.56], [0.0, 1.86, 21.08], [-3.24, 1.87, 20.2], [-1.62, 4.68, 19.31]], "largest_force_eV_per_A": 0.024}, "run_times": ["structure search with the learned potential PET-MAD and D3 (27 atoms): 96 s on 16 vCPUs (AMD EPYC).", "r²SCAN+rVV10 relaxation of a slab in our DFT code, 3 runs (15 to 27 atoms): 18 to 146 s each on 16 vCPUs (AMD EPYC, Intel Xeon).", "r²SCAN+rVV10 single point of a slab in our DFT code, 4 runs (12 to 27 atoms): 17 to 209 s each on 16 vCPUs (AMD EPYC, Intel Xeon).", "r²SCAN+rVV10 relaxation of a slab in our DFT code (12 atoms): 53 s on 16 vCPUs (Intel Xeon).", "r²SCAN+rVV10 relaxation of a slab in our DFT code (12 atoms): 44 s on 16 vCPUs (Intel Xeon).", "r²SCAN+rVV10 single point of a slab in our DFT code (12 atoms): 90 s on 16 vCPUs (Intel Xeon)."]}